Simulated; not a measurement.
{"formula": "RbZnScF6", "space_group": "Imma", "property": "effective masses", "method": {"name": "r²SCAN without spin–orbit coupling or phonons, as the bare bands' conductivity masses, averaged over each edge's carriers at 300 K", "program": "The DFT code and BoltzTraP2 26.3.1", "known_error": "We have no test on bands as narrow as its holes', whose masses depend strongly on the functional, and whose real carriers often hop as small polarons, while in our tests the electrons' masses of 12 semiconductors were 8% off HSE06's."}, "notes": ["A carrier's mass is the harmonic mean over directions.", "The distance to the next band is the least at one k-point, among the states within 0.1 eV of the edge.", "Values are capped at 50 mₑ. A heavier mass is only rough, and the interpolation's noise can make it far too light.", "Coordinates of k are in the reciprocal axes of the conventional cell.", "The remaining notes are on the crystal's structure and ground state.", "The gap of a halide in r²SCAN is typically 25 to 35% too narrow, by our tests."], "values": {"electron_mass_mₑ": 0.59, "electron_masses_by_direction_mₑ": {"along a": 0.58, "along c": 0.59, "along b": 0.6}, "electron_density_of_states_mass_mₑ": 0.58, "effective_density_of_conduction_states_at_300_K_per_cm3": 1.1e+19, "conduction_bottom_at": "Γ", "distance_to_the_next_conduction_band_eV": 0.29, "hole_mass_mₑ": 3.6, "hole_masses_by_direction_mₑ": {"along a": 1.2, "along b": "over 50", "along c": "over 50"}, "hole_density_of_states_mass_mₑ": 6.8, "effective_density_of_valence_states_at_300_K_per_cm3": 4.4e+20, "valence_top_at": "zone-boundary point k = (0, 0, 1)", "distance_to_the_next_valence_band_eV": 0.63}, "structure": {"cell": {"a": 7.302, "b": 7.626, "c": 10.705}, "sites": [["Rb", "4e", 0, 0.25, 0.5787], ["Zn", "4c", 0.25, 0.25, 0.25], ["Sc", "4a", 0, 0, 0], ["F", "4e", 0, 0.25, 0.3146], ["F", "4e", 0, 0.25, 0.9329], ["F", "16j", 0.2009, 0.0576, 0.12]], "relaxed_in": "r²SCAN", "starting_structure": "a calculated one from the Alexandria database"}, "ground_state": {"method": "r²SCAN", "program": "dft", "energy_above_hull_meV_per_atom": 31, "magnetic_order": "none"}, "notes_on_the_results": {"notes": ["Holes, whose edge lies at the zone-boundary point k = (0, 0, 1): 1.24 mₑ along a, 54 along b and 71 along c, with a harmonic mean of 3.57. Their density-of-states mass, with all bands and valleys, is 6.78 mₑ. At the edge's own wavevector, the next band lies 0.74 eV lower. Among the states within 0.1 eV of the edge, that vertical distance falls to about 0.63 eV."]}, "run_times": {"this_property": ["r²SCAN single point with band energies, 5 runs (18 atoms, 45 k-points): from 7 s (bands at 38 k-points) to 44 s (bands at 320 k-points) on 16 vCPUs, summing to 2.1 min.", "BoltzTraP2, band interpolation and Boltzmann transport (18 atoms, 6 bands, 495 irreducible k-points): 5 s on 4 vCPUs (Intel Xeon).", "Together these used 33 vCPU-minutes."]}}